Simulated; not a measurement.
{"material": "amorphous GeO₂", "defect": "Cu in place of Ge", "method": "These results are calculated by density functional theory, in the hybrid HSE06 unless a key names another functional. The film is modelled by 6 periodic cells, with no surface, which were chosen from 11 for a low energy and a wide gap. First the learned potential PET-MAD-S 1.6 quenched them from the melt at about 60 K/ps, with springs to keep hot anions from pairing. r²SCAN then aged each by keeping whichever of over 100 local disturbances lowered it, and r²SCAN+rVV10 relaxed it to zero stress. Plain r²SCAN then relaxed its atoms once more. Each site is a random Ge atom of a cell. The film only relaxes about the defect, and isn't melted or annealed with it, so an impurity that was there during growth may be bonded otherwise. Our plane-wave PAW DFT code relaxed each charge at fixed volume and spin, first in r²SCAN (500 eV) from distorted starts and from the neighbouring charges' structures, and then in HSE06 (450 eV) from the best of those, at the k-point (¼, ¼, ¼), with Γ too for the band edges. Spin–orbit coupling and zero-point motion are left out. Charged cells have Kumagai and Oba's correction, and vertical levels that of Gake et al., both in our own code, with the film's dielectric constants from perturbation theory in r²SCAN, at Γ in one to three of its cells.", "known_error": "In our tests, mostly on vacancies, H and main-group guests in oxides and nitrides, a site's thermodynamic level in HSE06 moved by 0.05 eV in VASP at the same structures (root mean square), by 0.2 in a cell four times as large, and by 0.2 with 60% more starts, which moved a mean of six sites by 0.1. Most hardly moved, and a few by 1 eV or more. Those starts moved HSE06's vertical levels by 0.4 eV, and formation energies in both HSE06 and r²SCAN by 0.2, apart from two sites in Si₃N₄. Where we compared them, HSE06's gaps of such cells lay from about 1.5 eV under measured ones (SiO₂ and AlN) to about 1 over (Nb₂O₅), so whether a level near an edge is in a real film's gap isn't settled.", "check_against_measurements": "In HSE06, eleven vertical levels in amorphous oxides were 0.9 eV from measured absorption, photoemission and detrapping energies (root mean square), which misses our bar of 0.6, though an absorption also has the attraction that these leave out. The error in a change was 1.2 eV, against 2.1 for predicting none. HSE06's thermodynamic levels in two silicate glasses failed against redox potentials in melts: under 80% of pairs were in order, and changes were worse than predicting none. A melt compensates each charge and these cells don't, and the errors follow the defect's charge, by about 1 eV for each unit.", "definitions": "A level is the Fermi level at which two relaxed charges are equal in energy, whatever barrier lies between them. A vertical level keeps the atoms of its first charge, and has no attraction between electron and hole. Each method's edges are its own highest filled and lowest empty levels of the same cell with nothing added. They can be tail states, and they and the film's own traps can lie on the miscoordinated atoms that a fast quench leaves. U is the level at which a charge gains an electron less that at which it loses one. It is given only at sites where every carrier is on or beside the defect, and the spin on the Cu changes in both steps with no bond between anions made or broken, so its mean needn't be the difference of the mean levels. A carrier counts as spread if under about half of it lies in a sphere of 15 atoms' volume. So small a cell can't hold a shallow, hydrogen-like state. A state with no unpaired electron is spin-restricted. Each method has its own state of each charge, which is the lowest that it found, except that one with a spread carrier has to be 0.7 eV lower to count, and one with a carrier trapped elsewhere 0.5 eV. Charges that weren't tried can be lower, as the film itself can trap further carriers. A bond is any contact within 0.45 Å of the covalent radii's sum that no third atom bridges at over 80°. Formation energies have the Fermi level at the method's own valence edge, and exchange atoms with fcc Cu and Ge. They leave out what the glass itself gained, where undoing the defect shows a gain. If the Cu held all the change, its formal valence would be the charge plus 4. An atom's spin or share is that in its Voronoi cell.", "charges_tried": ["0", "−1", "−2"], "charges_left_out_as_too_large_for_the_cell": ["−3"], "site": "2 of 6", "place_angstrom": [4.63, 1.23, 11.28], "bonds_of_the_Ge_that_was_there_in_r2scan": "O at 1.73, O at 1.73, O at 1.74, O at 1.75 Å", "the_host_cells_atoms_by_number_of_bonds_in_r2scan": {"Ge": {"4": 36}, "O": {"2": 72}}, "structure_before_relaxing_made_from_the_r2scan_host": {"lattice_angstrom": [[11.994, -0.055, -0.457], [-0.064, 13.009, -0.021], [-0.457, 0.013, 11.754]], "positions_angstrom": {"Ge1": [7.3, 2.34, 7.74], "Ge2": [1.09, 11.44, 0.11], "Ge3": [5.47, 3.15, 1.85], "Ge4": [3.83, 7.28, 7.82], "Ge5": [9.53, 8.63, 2.75], "Ge6": [8.11, 8.25, 7.25], "Ge7": [3.83, 7.45, 4.79], "Ge8": [6.72, 4.62, 4.1], "Ge9": [0.98, 6.2, 7.11], "Ge10": [3.81, 0.71, 3.23], "Ge11": [1.48, 1.6, 10.77], "Ge12": [1.47, 12.85, 5.11], "Ge13": [7.43, 9.04, 10.18], "Ge14": [3.12, 9.73, 11.31], "Ge15": [3.67, 4.79, 3.41], "Ge16": [11.74, 3.31, 0.39], "Ge17": [9.01, 2.86, 5.45], "Ge18": [10.55, 12.72, -0.31], "Ge19": [7.4, 6.18, 11.47], "Ge20": [8.37, 11.04, 0.94], "Ge21": [4.8, 7.33, 10.65], "Ge22": [1.98, 1.33, 7.74], "Ge23": [10.37, 5.74, 1.64], "Ge24": [10.98, 8.35, 5.73], "Ge25": [3.99, 10.48, 8.29], "Ge26": [5.05, 0.28, 8.36], "Ge27": [9.55, 2.2, 9.81], "Ge28": [11.16, 3.31, 3.51], "Ge29": [7.72, 5.34, 8.5], "Ge30": [1.89, 3.65, 5.6], "Ge31": [5.19, 11.58, 1.57], "Ge32": [1.78, 9.92, 6.02], "Ge33": [0.87, 13.34, 2.28], "Ge34": [10.55, 4.41, 7.74], "Ge35": [6.94, 7.78, 4.35], "O36": [7.86, 2.24, 9.4], "O37": [2.5, 1.13, 2.12], "O38": [5.7, 6.48, 11.89], "O39": [-1.41, 2.97, 9.07], "O40": [10.24, 8.97, 4.3], "O41": [6.8, 4.12, 2.42], "O42": [7.4, 3.29, 4.96], "O43": [4.49, 12.12, 3.08], "O44": [7.03, 4.07, 7.52], "O45": [4.67, 12.85, 0.51], "O46": [6.0, 2.44, 0.37], "O47": [1.86, 9.96, -0.32], "O48": [9.89, 4.22, 6.12], "O49": [8.22, 7.65, 10.91], "O50": [9.85, 2.27, 4.05], "O51": [0.22, 9.52, 6.7], "O52": [3.33, 0.41, 8.34], "O53": [7.82, 8.27, 2.91], "O54": [1.02, 1.81, 9.09], "O55": [7.39, 8.74, 5.74], "O56": [11.37, 11.22, -0.68], "O57": [2.59, 8.61, 5.21], "O58": [0.21, 3.27, 5.37], "O59": [2.58, 3.56, 4.01], "O60": [3.15, 2.06, 10.89], "O61": [9.46, 5.46, 8.6], "O62": [4.46, 10.11, 1.01], "O63": [5.26, 8.08, 3.99], "O64": [5.27, 11.62, 7.91], "O65": [11.98, 2.78, 2.06], "O66": [4.09, 4.27, 1.8], "O67": [0.99, 0.32, 6.7], "O68": [3.06, 6.42, 3.59], "O69": [5.6, 0.65, 9.97], "O70": [11.61, 5.08, 0.57], "O71": [0.65, 2.89, 11.63], "O72": [2.58, 10.77, 7.31], "O73": [4.51, 8.89, 7.85], "O74": [4.41, 6.71, 6.28], "O75": [2.59, 2.71, 6.87], "O76": [0.31, 13.44, 3.92], "O77": [5.04, 4.74, 4.51], "O78": [6.9, 11.31, 1.81], "O79": [9.74, 2.93, 11.39], "O80": [2.06, 7.32, 7.94], "O81": [3.62, 10.73, 9.97], "O82": [7.93, 9.41, 8.55], "O83": [9.83, 8.08, 7.01], "O84": [5.72, 8.79, 10.31], "O85": [9.55, 10.11, 1.82], "O86": [4.5, 6.4, 9.18], "O87": [2.08, 5.3, 6.12], "O88": [3.26, 7.99, 11.12], "O89": [7.21, 6.86, 7.81], "O90": [7.19, 5.08, 10.13], "O91": [11.65, 13.74, 0.64], "O92": [10.46, 4.89, 3.18], "O93": [1.53, 11.14, 4.8], "O94": [1.25, 11.67, 1.85], "O95": [-2.0, 0.58, 10.39], "O96": [11.81, 6.82, 5.54], "O97": [8.61, 1.74, 6.73], "O98": [5.07, 1.9, 3.04], "O99": [8.75, 5.49, 1.02], "O100": [12.15, 5.08, 7.77], "O101": [1.73, 12.87, -0.7], "O102": [9.11, 12.6, 0.67], "O103": [3.1, 0.61, 4.83], "O104": [7.48, 6.12, 4.56], "O105": [7.74, 10.5, 11.05], "O106": [5.89, 1.41, 7.34], "O107": [10.54, 7.45, 1.95], "Cu108": [4.63, 1.23, 11.28]}}, "gap_in_hse06_ev": 5.3, "gap_in_r2scan_ev": 4.03, "levels": [{"charges": "0/−1", "above_valence_edge_in_hse06_ev": 2.03, "below_conduction_edge_in_hse06_ev": 3.28, "above_valence_edge_in_r2scan_ev": 1.27, "notes_on_hse06": ["Here the spin changes on the atoms beside the Cu, and hardly on the Cu itself."]}, {"charges": "−1/−2", "above_valence_edge_in_hse06_ev": 4.02, "below_conduction_edge_in_hse06_ev": 1.28, "above_valence_edge_in_r2scan_ev": 3.66}], "vertical_levels": [{"from_charge": "0", "to_charge": "−1", "above_valence_edge_in_hse06_ev": 3.6, "below_conduction_edge_in_hse06_ev": 1.7}, {"from_charge": "−1", "to_charge": "0", "above_valence_edge_in_hse06_ev": 0.9, "below_conduction_edge_in_hse06_ev": 4.41}, {"from_charge": "−1", "to_charge": "−2", "above_valence_edge_in_hse06_ev": 5.45, "below_conduction_edge_in_hse06_ev": -0.15, "notes_on_hse06": ["Here it lies within the conduction band."]}, {"from_charge": "−2", "to_charge": "−1", "above_valence_edge_in_hse06_ev": 2.75, "below_conduction_edge_in_hse06_ev": 2.56}], "states_in_hse06": [{"charge": "0", "unpaired_electrons": 1, "carriers": "on or beside the defect", "lowest_of_the_charges_tried_at_fermi_levels": "below 2.03 eV", "formation_energy_in_r2scan_ev": 6.33, "bonds_of_the_added_Cu": "O at 1.75, O at 1.77, O at 1.78, O at 1.85 Å", "atoms_with_most_spin": [{"atom": "O45", "spin": 0.58, "from_the_added_atom_angstrom": 1.8, "bonds": "Ge at 1.81, Cu at 1.85 Å"}, {"atom": "O69", "spin": 0.42, "from_the_added_atom_angstrom": 1.8, "bonds": "Cu at 1.77, Ge at 1.79 Å"}], "other_minima": [{"uncorrected_energy_over_this_in_hse06_ev": 0.45, "unpaired_electrons": 3}], "unpaired_electrons_tried_in_either_method": [1, 3], "starts": {"HSE06": 6, "r²SCAN": 20}, "largest_force_ev_per_angstrom": 0.031, "relaxed_positions_of_atoms_that_moved_over_0.15_angstrom": {"Ge2": [1.45, 11.72, 0.33], "Ge3": [5.41, 3.42, 1.79], "Ge5": [9.6, 8.51, 2.85], "Ge10": [3.8, 0.89, 2.96], "Ge11": [1.75, 1.74, 10.72], "Ge12": [1.47, 12.85, 4.93], "Ge14": [3.34, 9.88, 11.27], "Ge16": [11.84, 3.28, 0.27], "Ge17": [8.89, 2.75, 5.42], "Ge18": [10.78, 12.68, -0.42], "Ge20": [8.63, 10.98, 1.02], "Ge25": [3.9, 10.41, 8.14], "Ge26": [4.9, 0.12, 8.54], "Ge28": [11.12, 3.12, 3.51], "Ge31": [5.74, 11.95, 1.17], "Ge32": [1.73, 9.98, 5.86], "Ge33": [0.8, 13.84, 2.24], "Ge34": [10.51, 4.27, 7.68], "O37": [2.47, 1.53, 2.01], "O39": [-1.47, 2.78, 8.91], "O41": [6.72, 4.38, 2.45], "O43": [4.47, 12.45, 2.24], "O45": [6.38, 13.3, 0.14], "O46": [5.89, 2.95, 0.23], "O47": [2.32, 10.24, 0.33], "O48": [9.8, 4.1, 6.09], "O50": [9.81, 2.11, 4.08], "O52": [3.26, 0.23, 8.07], "O56": [11.84, 11.35, -0.79], "O60": [3.37, 2.37, 10.54], "O62": [5.18, 10.57, 0.3], "O64": [5.28, 11.5, 8.08], "O65": [11.96, 2.65, 1.99], "O66": [3.99, 4.46, 1.83], "O67": [1.01, 0.3, 6.55], "O69": [4.66, 0.02, 10.31], "O71": [0.82, 3.02, 11.54], "O72": [2.78, 10.86, 6.9], "O76": [0.32, 13.72, 3.92], "O78": [7.21, 11.4, 1.94], "O79": [9.85, 2.99, 11.23], "O81": [3.08, 10.46, 9.66], "O85": [9.71, 9.9, 1.83], "O88": [3.43, 8.14, 11.37], "O91": [11.79, 13.93, 0.32], "O92": [10.4, 4.65, 3.11], "O93": [1.29, 11.15, 4.66], "O94": [1.23, 12.13, 2.0], "O95": [-2.13, 0.45, 10.33], "O97": [8.38, 1.65, 6.69], "O98": [5.08, 2.08, 2.91], "O100": [12.12, 4.93, 7.75], "O101": [2.23, 13.06, -0.51], "O102": [9.54, 12.45, 0.77], "O103": [3.16, 0.41, 4.52], "O104": [7.39, 6.13, 4.73], "O106": [5.76, 1.42, 7.81], "O107": [10.59, 7.28, 2.11], "Cu108": [4.78, 1.53, 11.23]}}, {"charge": "−1", "unpaired_electrons": 0, "carriers": "on or beside the defect", "lowest_of_the_charges_tried_at_fermi_levels": "above 2.03 eV and below 4.02 eV", "formation_energy_in_r2scan_ev": 7.6, "correction_included_in_hse06_ev": 0.31, "bonds_of_the_added_Cu": "O at 1.77, O at 1.77, O at 1.81, O at 1.83 Å", "other_minima": [{"uncorrected_energy_over_this_in_hse06_ev": 0.24, "unpaired_electrons": 2}], "unpaired_electrons_tried_in_either_method": [0, 2], "starts": {"HSE06": 2, "r²SCAN": 17}, "largest_force_ev_per_angstrom": 0.026, "relaxed_positions_of_atoms_that_moved_over_0.15_angstrom": {"Ge2": [1.46, 11.71, 0.35], "Ge3": [5.36, 3.37, 1.81], "Ge5": [9.6, 8.48, 2.77], "Ge10": [3.84, 0.84, 3.07], "Ge11": [1.85, 1.68, 10.71], "Ge14": [3.42, 10.0, 11.32], "Ge15": [3.61, 4.83, 3.55], "Ge16": [11.93, 3.22, 0.23], "Ge18": [10.81, 12.69, -0.43], "Ge20": [8.65, 10.99, 1.0], "Ge21": [4.89, 7.46, 10.73], "Ge22": [1.91, 1.19, 7.72], "Ge23": [10.44, 5.57, 1.58], "Ge25": [3.9, 10.49, 8.14], "Ge26": [4.92, 0.17, 8.52], "Ge28": [11.17, 3.11, 3.48], "Ge31": [5.79, 12.11, 1.3], "Ge32": [1.71, 9.97, 5.87], "Ge33": [0.82, 13.82, 2.26], "O37": [2.52, 1.45, 2.07], "O38": [5.83, 6.61, 11.92], "O39": [-1.43, 2.78, 8.87], "O41": [6.7, 4.33, 2.43], "O43": [4.54, 12.37, 2.51], "O45": [6.32, 13.63, 0.68], "O46": [5.63, 3.04, 0.18], "O47": [2.35, 10.24, 0.35], "O50": [9.85, 2.12, 4.07], "O52": [3.27, 0.2, 8.02], "O54": [1.01, 1.53, 9.16], "O56": [11.87, 11.37, -0.83], "O60": [3.46, 2.15, 10.29], "O61": [9.43, 5.3, 8.6], "O62": [5.2, 10.76, 0.35], "O65": [12.02, 2.64, 1.98], "O66": [3.97, 4.47, 1.91], "O68": [3.0, 6.45, 3.73], "O69": [5.08, 0.02, 10.22], "O70": [11.75, 4.96, 0.59], "O71": [0.94, 2.98, 11.56], "O72": [2.66, 10.86, 6.98], "O76": [0.3, 13.72, 3.93], "O78": [7.25, 11.35, 1.96], "O79": [9.93, 2.98, 11.18], "O81": [3.13, 10.53, 9.69], "O84": [5.83, 8.83, 10.17], "O85": [9.74, 9.88, 1.77], "O86": [4.4, 6.52, 9.33], "O88": [3.53, 8.26, 11.45], "O91": [11.83, 13.94, 0.31], "O92": [10.43, 4.64, 3.06], "O93": [1.26, 11.15, 4.68], "O94": [1.16, 12.09, 2.02], "O95": [-2.12, 0.45, 10.31], "O97": [8.45, 1.67, 6.68], "O98": [5.03, 2.12, 3.03], "O99": [8.87, 5.38, 0.85], "O101": [2.32, 13.03, -0.42], "O102": [9.59, 12.45, 0.77], "O103": [3.12, 0.44, 4.63], "O105": [7.93, 10.5, 11.1], "O106": [5.77, 1.41, 7.64], "O107": [10.59, 7.24, 2.03], "Cu108": [4.88, 1.46, 11.22]}}, {"charge": "−2", "unpaired_electrons": 1, "carriers": "on or beside the defect", "lowest_of_the_charges_tried_at_fermi_levels": "above 4.02 eV", "formation_energy_in_r2scan_ev": 11.26, "correction_included_in_hse06_ev": 1.16, "bonds_of_the_added_Cu": "O at 1.90, O at 1.91, O at 1.92, O at 1.93 Å", "atoms_with_most_spin": [{"atom": "Cu108", "spin": 0.78}], "unpaired_electrons_tried_in_either_method": [1], "starts": {"HSE06": 1, "r²SCAN": 14}, "largest_force_ev_per_angstrom": 0.031, "relaxed_positions_of_atoms_that_moved_over_0.15_angstrom": {"Ge3": [5.43, 3.32, 1.52], "Ge10": [3.85, 0.83, 3.04], "Ge11": [1.66, 1.69, 10.89], "Ge12": [1.68, 12.94, 5.12], "Ge22": [2.24, 1.38, 7.83], "Ge26": [5.28, 0.16, 8.53], "Ge31": [5.11, 11.61, 1.41], "O36": [7.96, 2.38, 9.35], "O41": [6.7, 4.28, 2.35], "O43": [4.53, 12.26, 2.94], "O45": [4.53, 12.6, 0.19], "O46": [6.15, 2.82, 0.1], "O51": [0.19, 9.65, 6.56], "O52": [3.55, 0.48, 8.47], "O54": [1.32, 1.94, 9.16], "O60": [3.19, 2.18, 11.39], "O66": [4.05, 4.47, 1.71], "O67": [1.27, 0.37, 6.75], "O69": [6.04, 0.36, 10.02], "O72": [2.52, 10.66, 7.47], "O81": [3.72, 10.6, 9.99], "O91": [11.54, 13.69, 0.8], "O93": [1.84, 11.23, 4.86], "O98": [5.01, 2.08, 2.77], "O101": [1.54, 12.99, -0.73], "O103": [3.21, 0.78, 4.7], "Cu108": [4.82, 1.23, 11.23]}}]}